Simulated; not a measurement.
{"series": "Ions by the loss of Br from SbOBrₙ, in the gas", "what_changes": "the number of Br ligands, n", "about": "These values are gathered from the members' own records, and the series may have further members that aren't given here. A pair of members is compared in the methods that have both. The methods disagree on it if two put it in opposite orders, each by more than any stated margin, and it's otherwise too close to tell if one is within that margin. Signs are counted likewise. A percentage is null where the mean size is within the margin. Agreement between methods doesn't show that they're right.", "quantities": [{"quantity": "the threshold at 0 K of dissociative attachment, with the electron on what is lost, in eV", "methods_and_checks": ["A threshold is the least energy that an electron has to bring for the parts at rest, with no barrier or resonance calculated, and a negative one means that the step gives out energy. Single points in PySCF, in a triple-zeta basis with diffuse functions (quadruple zeta for CCSD(T)), on ωB97X-D3(BJ) structures, with a shared spin–orbit shift and, unless the value is vertical, zero-point energy. A member may never have been made. Each ion has the lowest form that any start reached. Other isomers weren't searched for, and may lie lower. Thresholds of attachment aren't checked against measurements."], "members": [{"member": "e⁻ + SbOBr → SbO + Br⁻", "ωB97M-V": -0.47, "PBE0-D3(BJ)": -0.34, "r²SCAN-D4": -0.35, "B2GP-PLYP-D3(BJ)": -0.41, "CCSD(T)": -0.45}, {"member": "e⁻ + SbOBr2 → SbOBr + Br⁻", "ωB97M-V": -2.03, "PBE0-D3(BJ)": -1.86, "r²SCAN-D4": -1.94, "B2GP-PLYP-D3(BJ)": -2.26, "CCSD(T)": -2.27}, {"member": "e⁻ + SbOBr3 → SbOBr2 + Br⁻", "ωB97M-V": -1.21, "PBE0-D3(BJ)": -1.13, "r²SCAN-D4": -1.15, "B2GP-PLYP-D3(BJ)": -0.9, "CCSD(T)": -0.93}], "agreement": {"margin": 0.05, "all methods": {"on_each_member's_sign": {"agree": 3, "disagree": 0}, "on_each_pair's_order": {"agree": 3, "disagree": 0}}, "PBE0-D3(BJ) against ωB97M-V": {"on_each_member's_sign": {"agree": 3, "disagree": 0}, "on_each_pair's_order": {"agree": 3, "disagree": 0}, "mean_difference": 0.127, "mean_absolute_difference_as_percent_of_the_mean_size": 10.2, "mean_absolute_difference_in_changes_between_members_as_percent_of_their_mean_size": 5.8}, "r²SCAN-D4 against ωB97M-V": {"on_each_member's_sign": {"agree": 3, "disagree": 0}, "on_each_pair's_order": {"agree": 3, "disagree": 0}, "mean_difference": 0.09, "mean_absolute_difference_as_percent_of_the_mean_size": 7.3, "mean_absolute_difference_in_changes_between_members_as_percent_of_their_mean_size": 3.8}, "B2GP-PLYP-D3(BJ) against ωB97M-V": {"on_each_member's_sign": {"agree": 3, "disagree": 0}, "on_each_pair's_order": {"agree": 3, "disagree": 0}, "mean_difference": 0.0467, "mean_absolute_difference_as_percent_of_the_mean_size": 16.2, "mean_absolute_difference_in_changes_between_members_as_percent_of_their_mean_size": 34.6}, "CCSD(T) against ωB97M-V": {"on_each_member's_sign": {"agree": 3, "disagree": 0}, "on_each_pair's_order": {"agree": 3, "disagree": 0}, "mean_difference": 0.02, "mean_absolute_difference_as_percent_of_the_mean_size": 14.6, "mean_absolute_difference_in_changes_between_members_as_percent_of_their_mean_size": 33.3}}}, {"quantity": "the threshold at 0 K of dissociative ionisation, in eV", "methods_and_checks": ["A threshold is the least energy that an electron has to bring for the parts at rest, with no barrier or resonance calculated, and a negative one means that the step gives out energy. Single points in PySCF, in a triple-zeta basis with diffuse functions (quadruple zeta for CCSD(T)), on ωB97X-D3(BJ) structures, with a shared spin–orbit shift and, unless the value is vertical, zero-point energy. A member may never have been made. Each ion has the lowest form that any start reached. Other isomers weren't searched for, and may lie lower. The check that follows covers only the members that are marked as within it. On 16 measured thresholds of dissociative ionisation (of halomethanes, three hydrides and three carbonyls), ωB97M-V is off by a mean of 0.25 eV (2.1%), which passes the limit of 3% that was set beforehand, as do its trends."], "members": [{"member": "e⁻ + SbOBr → SbO⁺ + Br + 2 e⁻", "ωB97M-V": 10.89, "PBE0-D3(BJ)": 11.11, "r²SCAN-D4": 11.19, "B2GP-PLYP-D3(BJ)": 10.8, "CCSD(T)": 10.79}, {"member": "e⁻ + SbOBr2 → SbOBr⁺ + Br + 2 e⁻", "ωB97M-V": 10.92, "PBE0-D3(BJ)": 11.04, "r²SCAN-D4": 11.07, "B2GP-PLYP-D3(BJ)": 10.92, "CCSD(T)": 10.91}, {"member": "e⁻ + SbOBr3 → SbOBr2⁺ (rearranged) + Br + 2 e⁻", "note": "SbOBr2⁺ has 1 new O–Br contact at a bonding distance (1.84 Å). So this value isn't comparable with an intact ion's.", "ωB97M-V": 10.77, "PBE0-D3(BJ)": 10.94, "r²SCAN-D4": 11.05, "B2GP-PLYP-D3(BJ)": 10.99, "CCSD(T)": 11.02}], "agreement": {"margin": 0.05, "all methods": {"on_each_member's_sign": {"agree": 3, "disagree": 0}, "on_each_pair's_order": {"agree": 0, "disagree": 3}}, "PBE0-D3(BJ) against ωB97M-V": {"on_each_member's_sign": {"agree": 3, "disagree": 0}, "on_each_pair's_order": {"agree": 2, "disagree": 0, "too_close_to_tell": 1}, "mean_difference": 0.17, "mean_absolute_difference_as_percent_of_the_mean_size": 1.6, "mean_absolute_difference_in_changes_between_members_as_percent_of_their_mean_size": 66.7}, "r²SCAN-D4 against ωB97M-V": {"on_each_member's_sign": {"agree": 3, "disagree": 0}, "on_each_pair's_order": {"agree": 1, "disagree": 0, "too_close_to_tell": 2}, "mean_difference": 0.243, "mean_absolute_difference_as_percent_of_the_mean_size": 2.2, "mean_absolute_difference_in_changes_between_members_as_percent_of_their_mean_size": 100.0}, "B2GP-PLYP-D3(BJ) against ωB97M-V": {"on_each_member's_sign": {"agree": 3, "disagree": 0}, "on_each_pair's_order": {"agree": 0, "disagree": 2, "too_close_to_tell": 1}, "mean_difference": 0.0433, "mean_absolute_difference_as_percent_of_the_mean_size": 1.0, "mean_absolute_difference_in_changes_between_members_as_percent_of_their_mean_size": 206.7}, "CCSD(T) against ωB97M-V": {"on_each_member's_sign": {"agree": 3, "disagree": 0}, "on_each_pair's_order": {"agree": 0, "disagree": 2, "too_close_to_tell": 1}, "mean_difference": 0.0467, "mean_absolute_difference_as_percent_of_the_mean_size": 1.1, "mean_absolute_difference_in_changes_between_members_as_percent_of_their_mean_size": 233.3}}}, {"quantity": "the threshold at 0 K of dissociative attachment, with the electron on what remains, in eV", "methods_and_checks": ["A threshold is the least energy that an electron has to bring for the parts at rest, with no barrier or resonance calculated, and a negative one means that the step gives out energy. Single points in PySCF, in a triple-zeta basis with diffuse functions (quadruple zeta for CCSD(T)), on ωB97X-D3(BJ) structures, with a shared spin–orbit shift and, unless the value is vertical, zero-point energy. A member may never have been made. Each ion has the lowest form that any start reached. Other isomers weren't searched for, and may lie lower. Thresholds of attachment aren't checked against measurements."], "members": [{"member": "e⁻ + SbOBr → SbO⁻ + Br", "ωB97M-V": 1.23, "PBE0-D3(BJ)": 1.31, "r²SCAN-D4": 1.33, "B2GP-PLYP-D3(BJ)": 1.41, "CCSD(T)": 1.35}, {"member": "e⁻ + SbOBr2 → SbOBr⁻ + Br", "ωB97M-V": -0.85, "PBE0-D3(BJ)": -0.65, "r²SCAN-D4": -0.66, "B2GP-PLYP-D3(BJ)": -0.96, "CCSD(T)": -0.95}, {"member": "e⁻ + SbOBr3 → SbOBr2⁻ + Br", "ωB97M-V": -2.05, "PBE0-D3(BJ)": -1.85, "r²SCAN-D4": -1.85, "B2GP-PLYP-D3(BJ)": -1.94, "CCSD(T)": -1.91}], "agreement": {"margin": 0.05, "all methods": {"on_each_member's_sign": {"agree": 3, "disagree": 0}, "on_each_pair's_order": {"agree": 3, "disagree": 0}}, "PBE0-D3(BJ) against ωB97M-V": {"on_each_member's_sign": {"agree": 3, "disagree": 0}, "on_each_pair's_order": {"agree": 3, "disagree": 0}, "mean_difference": 0.16, "mean_absolute_difference_as_percent_of_the_mean_size": 11.6, "mean_absolute_difference_in_changes_between_members_as_percent_of_their_mean_size": 3.7}, "r²SCAN-D4 against ωB97M-V": {"on_each_member's_sign": {"agree": 3, "disagree": 0}, "on_each_pair's_order": {"agree": 3, "disagree": 0}, "mean_difference": 0.163, "mean_absolute_difference_as_percent_of_the_mean_size": 11.9, "mean_absolute_difference_in_changes_between_members_as_percent_of_their_mean_size": 3.0}, "B2GP-PLYP-D3(BJ) against ωB97M-V": {"on_each_member's_sign": {"agree": 3, "disagree": 0}, "on_each_pair's_order": {"agree": 3, "disagree": 0}, "mean_difference": 0.06, "mean_absolute_difference_as_percent_of_the_mean_size": 9.7, "mean_absolute_difference_in_changes_between_members_as_percent_of_their_mean_size": 8.8}, "CCSD(T) against ωB97M-V": {"on_each_member's_sign": {"agree": 3, "disagree": 0}, "on_each_pair's_order": {"agree": 3, "disagree": 0}, "mean_difference": 0.0533, "mean_absolute_difference_as_percent_of_the_mean_size": 8.7, "mean_absolute_difference_in_changes_between_members_as_percent_of_their_mean_size": 7.3}}}]}